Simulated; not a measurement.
{"formula": "RbInMo2O8", "space_group": "Pnma", "property": "band gap", "method": {"name": "HSE06, without phonons or spin–orbit coupling, but for the values that name the coupling", "program": "dft"}, "notes": ["Coordinates of k are in the reciprocal axes of the conventional cell."], "values": {"band_gap_eV": 5.39, "gap_type": "direct", "valence_top_at": "zone-boundary point k = (0, 0.5, 0)", "conduction_bottom_at": "zone-boundary point k = (0, 0.5, 0)", "least_direct_gap_eV": 5.39, "band_gap_with_spin_orbit_eV": 5.38}, "structure": {"cell": {"a": 15.217, "b": 5.863, "c": 8.978}, "sites": [["Rb", "4c", 0.1236, 0.25, 0.0486], ["In", "4c", 0.3871, 0.25, 0.1889], ["Mo", "4c", 0.2163, 0.25, 0.4927], ["Mo", "4c", 0.4663, 0.25, 0.7871], ["O", "4c", 0.1348, 0.25, 0.3615], ["O", "4c", 0.3195, 0.25, 0.3968], ["O", "4c", 0.3651, 0.25, 0.7022], ["O", "4c", 0.4568, 0.25, 0.9828], ["O", "8d", 0.0266, 0.0068, 0.7788], ["O", "8d", 0.2028, 0.502, 0.602]], "relaxed_in": "r²SCAN", "starting_structure": "a measured one from the Crystallography Open Database"}, "ground_state": {"method": "r²SCAN", "program": "dft", "energy_above_hull_meV_per_atom": 0, "band_gap_eV": 4.33, "magnetic_order": "none"}, "notes_on_the_results": {"notes": ["The gap with spin–orbit coupling is HSE06's, less the 0.01 eV that the coupling takes from the gap in r²SCAN on this structure."], "on_the_method": {"known_error": "In our tests on 35 oxides of early transition metals to which it gave over 4 eV, HSE06's gap was always wider than the measured one, mostly an edge of absorption, by 1.0 eV on average."}}, "run_times": {"this_property": ["HSE06 single point with band energies (48 atoms, 8 k-points, bands at 5 k-points): 34 s on 32 vCPUs (AMD EPYC).", "r²SCAN+SOC single point with band energies (48 atoms, 12 k-points, with a search for the band edges over many further k-points): 40 s on 16 vCPUs (AMD EPYC).", "Together these used 29 vCPU-minutes.", "Of these, the runs added for a study of the band edges with spin–orbit coupling (methods run: r²SCAN+SOC) used 11 vCPU-minutes.", "A calculation may also rest on runs that weren't added for it."]}}